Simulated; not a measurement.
{"formula": "VMoPt6", "space_group": "C2/m", "property": "magnetic ground state among collinear orders", "method": {"name": "r²SCAN", "program": "dft", "known_error": "On metals of V to Ni other than oxides and halides in our tests, it told rightly whether a magnet has a net moment or is an antiferromagnet in 82 of 96, made strong magnets' net moments 14% too large on average, and gave moments to 13 of 22 that have no magnetic order. Its competing phases and elements may have used any of our builds. Put on one zero, their energies agreed within 0.13 meV per atom in nine of ten, but about one magnetic run in fifty ended in another state."}, "notes": ["The moments are spins alone, and a site's is that within a sphere whose radius is about 0.4 of its atom's shortest bond.", "The values with spin–orbit coupling rest on a further run, with no atom moved and the spins started along c. All the others leave it out.", "Plain r²SCAN's moments in the antiferromagnetic metals that we tested were about right where the measured ones are large, but 1 to 2 μB too high where those are about 2 μB or less. Plain r²SCAN also gives moments, small or large, to many metals that have no magnetic order."], "caution": "Some of these results are doubtful; see the notes after them.", "values": {"magnetic_order": "antiferromagnetic", "kind_of_order_is_decided_in_this_method": false, "net_moment_μB_per_formula_unit": 0.0, "site_moments_μB": {"V": [1.63, -1.63]}, "with_spin_orbit": {"sizes_of_spin_moments_μB": {"V": 1.62}}, "without_it_on_the_same_k_points": {"sizes_of_spin_moments_μB": {"V": 1.63}}, "list_of_orders": [{"order": "the ground state's order (spins opposed in all of the V–V pairs at 3.89 Å, half at 4.84 Å and half at 7.32 Å)", "energy_meV_per_magnetic_atom": -0.3}, {"order": "parallel spins", "energy_meV_per_magnetic_atom": 0}, {"order": "spins opposed in none of the V–V pairs at 3.89 Å, none at 4.84 Å and half at 7.32 Å", "energy_meV_per_magnetic_atom": 3.2}, {"order": "spins opposed in half of the V–V pairs at 3.89 Å, 3/4 at 4.84 Å and half at 7.32 Å", "energy_meV_per_magnetic_atom": 9.2}]}, "structure": {"cell": {"a": 8.874, "b": 3.885, "c": 7.742, "beta": 115.88}, "sites": [["V", "2a", 0, 0, 0], ["Mo", "2c", 0, 0, 0.5], ["Pt", "4i", 0.2496, 0, 0.3747], ["Pt", "4i", 0.2504, 0, 0.8754], ["Pt", "4i", 0.4986, 0, 0.2512]], "relaxed_in": "r²SCAN", "starting_structure": "a calculated one from the Alexandria database"}, "ground_state": {"method": "r²SCAN", "program": "dft", "energy_above_hull_meV_per_atom": 11}, "notes_on_the_results": {"notes": ["By their coarse meshes of k-points, the list's energies can be several meV off.", "The magnetic order is undecided, since the lowest states are too close to rank with confidence. One of them has a net moment of 1.9 μB per formula unit, and the values are for another. Spins are opposed in all of the V–V pairs at 3.88 Å and in half at 4.84 Å. The spins form alternating (1 1 −1) layers, 3.4 Å apart.", "This is the lowest state found from ten collinear starts. The list's distances and energies, per V, are from rougher runs with fewer k-points, on the structure relaxed from parallel spins. With the two compared states relaxed and with the full k-points, this state lies 1.5 meV per V below parallel spins. The list leaves out further states, from +11.4 up.", "By our own fit to the orders' energies, the couplings compete. So a non-collinear order, which this search leaves out, is likely to be lower."]}}